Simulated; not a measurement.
{"formula": "Rb2Al2Sb2O7", "space_group": "P-3m1", "property": "refractive index and optical absorption", "method": {"name": "r²SCAN by independent particles, moved to HSE06's gap, without excitons, local fields, phonons or spin–orbit coupling", "program": "dft", "known_error": "In our tests on 54 crystals with direct gaps over 1.2 eV, it missed the refractive index measured below the gap by 3% on average, while Abbe numbers were about a quarter too high, and absorption near the edge was often only half the measured."}, "notes": ["If p, d or f levels of Sb form a band edge, spin–orbit coupling mixes them, which can shrink the spread between polarisations.", "The remaining notes are on the crystal's structure and ground state.", "The gap in r²SCAN is typically 20 to 30% too narrow, by our tests."], "values": {"refractive_index_at_long_wavelengths": 1.76, "electronic_permittivity": 3.08, "refractive_index_at_589_nm": 1.8, "refractive_index_at_589_nm_by_polarisation": {"across c": 1.82, "along c": 1.75}, "birefringence_at_long_wavelengths": 0.059, "birefringence_at_589_nm": 0.072, "abbe_number": 27, "onset_of_direct_absorption_at_1_per_μm_eV": 4.82, "onset_above_band_gap_eV": 0.17, "onset_of_direct_absorption_at_10_per_μm_eV": 4.91, "direct_absorption_at_589_nm_per_μm": 0, "efficiency_of_an_ideal_solar_cell_0.5_μm_thick_by_direct_absorption_percent": 0.0}, "structure": {"cell": {"a": 5.686, "c": 8.399}, "sites": [["Rb", "2d", "1/3", "2/3", 0.4071], ["Al", "2c", 0, 0, 0.2037], ["Sb", "2d", "1/3", "2/3", 0.848], ["O", "1a", 0, 0, 0], ["O", "6i", 0.1679, 0.8321, 0.7202]], "relaxed_in": "r²SCAN", "starting_structure": "a calculated one from the Materials Project"}, "ground_state": {"method": "r²SCAN", "program": "dft", "energy_above_hull_meV_per_atom": 0, "magnetic_order": "none"}, "notes_on_the_results": {"notes": ["Every transition is moved up by 0.73 eV, which makes the least direct gap 4.82 eV, as in HSE06. The band gap in HSE06 is 4.64 eV, and without phonons nothing is absorbed between the two.", "The transition across r²SCAN's least direct gap, at K, is allowed: its Kane energy 2|p|²/m is 2.79 eV, as a mean over polarisations (4.2 across c and 0.00 along c). That is summed over the 2 transitions within about 0.03 eV of the lowest.", "Some polarisation reaches 1 per μm at 4.82 eV, and at 5.20 eV all of them do, a spread of 0.38 eV. By axis, it is first reached at 4.82 eV across c and 5.20 eV along c.", "Up to 12 eV, the mean ε₂, smoothed, has 5 peaks, of which the lowest in energy and the most prominent are 4.4 at 5.4 eV, 3.0 at 7.8 eV, 2.9 at 8.8 eV and 2.4 at 11.1 eV.", "The onsets share the error of HSE06's gap. In our tests on crystals other than halides to which it gave 4 to 6 eV, HSE06 missed 14 measured band gaps by 0.4 eV on average, nearly always too narrow, and 28 edges of absorption by as much, either way."]}, "run_times": {"this_property": ["HSE06 single point with band energies (13 atoms, 36 k-points, bands at 5 k-points): 20 s on 16 vCPUs (AMD EPYC).", "r²SCAN single point with independent-particle optics, 2 runs (13 atoms, 100 k-points): 10 s (1 k-point for the optics, 26 empty bands) and 3.8 min (47 empty bands) on 4 vCPUs (AMD EPYC).", "Together these used 21 vCPU-minutes."]}}